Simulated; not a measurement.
{"material": "amorphous SiO₂/largely crystalline HfO₂ with an oxide layer of 50% P and 50% W", "family": "dipole layers between amorphous silica and largely crystalline hafnia", "design": {"dopant": "W", "codopant": "P", "share": 50}, "added_cations_1e14_per_cm2": {"P": 3.63, "W": 3.63}, "method": "Learned potentials made this structure. NEP89 quenched the two films, and PET-MAD relaxed them, and then, with every mass set to 25 u, melted the middle of the stack at 5000 K, held it at 3200 K for 4.5 ps, cooled it to 1400 K in 9 ps and then to 100 K, and relaxed it. r²SCAN at 500 eV (PAW, Γ point, dipole correction) then relaxed it for up to 12 steps, towards 0.12 eV/Å. Atoms tagged 0 stayed where the potentials put them, and those tagged 2 moved as one body. The undoped stacks' and crystalline oxides' values were calculated beforehand in the DFT code, with the same PAW files. A threshold shift is the vacuum step of a blank, which is the same stack with a layer of HfO₂, less this stack's. In trials with P alone, no chain of bonds joined the silica to the hafnia in 3 of 16 cells. The shift of such a cell is that of two separate faces with the oxide between them, and not of a bonded gate stack.", "check_against_measurements": "This method missed its check: for six elements, differences between mean shifts were 0.32 V off, where 0.25 was allowed and predicting no change gives 0.44. That supports a large change's direction, and not its size. The other quantities are unchecked. No measured shift was compared for P. No measured shift was compared for W.", "limits": "There is no silicon channel, gate metal or fixed charge, and the layer was put at the interface by hand. The potentials have no explicit long-range electrostatics. PET-MAD's energies favour large dipoles more than r²SCAN's do, so it probably exaggerates differences between layers. The slab's free faces can set its gap. The melt's height is fixed by an assumed volume for each oxide, which the added thickness mostly repeats.", "note": "This is one small glass. Its step scatters from glass to glass by 0.6 to 1.2 V, depending on the layer, so only the mean of many is a prediction. A state's shares are as the DFT code divides it among the atoms, and another division would give other shares.", "zero_of_the_shifts": "The blank only adds HfO₂ to HfO₂, which should shift nothing, yet its vacuum step lies 0.26 ± 0.05 V from that of the stack with no layer, for an unknown cause. So the zero of these shifts is unsure by about that much, and those from the blank were mostly more negative than the measured ones.", "threshold_shift_of_all_cells_V": {"mean": -0.335, "standard_error": 0.097, "cells": 124, "mean_from_the_stack_with_no_layer": -0.058}, "r2SCAN": {"vacuum_step_hafnia_less_silica_eV": -1.932, "slab_gap_eV": 2.942, "highest_filled_state_shares": {"O": 0.96, "Si": 0.04, "Hf": 0.0, "W": 0.0, "P": 0.0}, "lowest_empty_state_shares": {"O": 0.4, "Si": 0.0, "Hf": 0.03, "W": 0.56, "P": 0.02}, "threshold_shift_V": 0.83, "largest_force_left_eV_per_angstrom": 0.083, "dopants": {"P": {"effective_coordination_number": 3.78, "oxygen_bond_angstrom": 1.535, "share_of_its_oxygens_on_Si": 0.07, "share_of_its_oxygens_on_Hf": 0.2}, "W": {"effective_coordination_number": 4.2, "oxygen_bond_angstrom": 1.814, "share_of_its_oxygens_on_Si": 0.06, "share_of_its_oxygens_on_Hf": 0.33}}, "Si_O_Si_bridges": 47, "oxygens_on_one_Si": 2, "O_O_bonds": 0}, "structure_from_the_learned_potentials": {"cell_angstrom": [10.5, 10.5, 30.0], "elements": "O Si O Si O O Si Si O Si O Si O O O O Si O O O O Si Si O O O Si O O O O O Si O O O O Si O O O O Si O O Si Si Si O O O Si O O Si O O O O O O Si Si O O O O O Si Si Si Si O O O O O Hf O Hf O Hf O O O O Hf O O O Hf O O O Hf Hf O O O O O Hf O O O Hf O O O O O Hf Hf Hf Hf Hf Hf O O Hf O O O O Hf Hf O Hf O O Hf O Hf O O O O Hf Hf Hf O O O O W O O O O P O W P O O O O O O O W O O O O O O P O O O P W O", "tags": "110001111000001110101000011001101010100010010100000011001001111111111100121211121111221212211211111221221222122112122122212212122222111122121211111111111111111111111111111111", "positions_angstrom": [[2.827, 9.84, 12.53], [7.211, 2.338, 10.982], [5.775, 4.204, 5.279], [0.482, 7.724, 5.922], [7.397, 4.171, 7.289], [3.027, 3.978, 9.76], [5.622, 10.493, 10.512], [3.98, 8.701, 12.098], [7.141, 3.632, 11.945], [7.151, 4.893, 5.842], [1.87, 5.605, 8.158], [2.647, 4.184, 8.168], [4.549, 8.046, 6.18], [10.038, 4.964, 7.154], [7.113, 2.683, 9.393], [7.155, 5.423, 10.151], [6.069, 6.492, 9.63], [0.224, 9.252, 5.378], [7.107, 7.828, 9.646], [6.677, 8.81, 7.293], [5.937, 1.385, 11.276], [1.114, 0.074, 5.831], [10.056, 5.0, 5.523], [2.691, 8.866, 8.084], [0.391, 0.531, 7.199], [1.664, 5.522, 11.296], [3.284, 5.159, 10.889], [0.072, 7.45, 7.498], [1.223, 1.496, 5.05], [10.188, 5.918, 9.646], [10.265, 10.475, 14.457], [8.544, 4.627, 5.018], [3.014, 9.393, 9.558], [0.797, 4.043, 5.042], [0.781, 1.239, 11.816], [3.434, 2.932, 5.334], [6.897, 10.305, 9.513], [5.918, 7.465, 6.811], [4.088, 4.281, 7.433], [10.306, 6.548, 5.04], [4.251, 7.387, 13.009], [8.363, 1.619, 7.384], [0.286, 5.98, 8.178], [0.05, 3.483, 10.733], [2.669, 10.062, 5.884], [7.594, 5.167, 11.697], [9.507, 0.617, 8.006], [7.537, 9.067, 8.639], [5.611, 6.534, 8.104], [2.092, 7.518, 5.87], [8.942, 9.605, 8.111], [4.738, 3.371, 6.236], [8.642, 1.696, 11.437], [10.031, 1.248, 9.397], [7.131, 2.637, 7.774], [1.788, 3.089, 7.296], [9.225, 5.38, 11.916], [5.706, 2.26, 7.007], [6.842, 6.506, 5.874], [6.544, 6.056, 12.581], [4.257, 10.46, 9.592], [10.14, 1.917, 10.851], [4.993, 5.921, 13.105], [4.591, 6.072, 10.297], [3.988, 4.853, 12.337], [3.348, 8.23, 10.643], [5.391, 9.39, 11.679], [1.656, 10.052, 10.145], [1.446, 10.259, 11.736], [0.08, 5.086, 10.987], [1.808, 2.898, 5.658], [3.081, 8.616, 6.518], [0.885, 9.492, 16.618], [1.966, 9.01, 24.978], [8.916, 2.694, 21.158], [5.466, 9.008, 24.974], [5.601, 8.029, 20.735], [0.184, 6.926, 20.818], [8.947, 8.064, 21.083], [3.717, 2.611, 24.54], [0.292, 0.324, 19.443], [3.724, 1.612, 20.864], [3.45, 3.623, 15.896], [3.718, 5.505, 19.426], [3.719, 4.08, 23.149], [7.218, 4.079, 23.158], [5.391, 4.178, 19.587], [1.975, 6.567, 24.922], [0.263, 8.329, 19.3], [0.216, 4.083, 23.161], [7.215, 2.606, 24.544], [0.81, 1.633, 17.038], [5.428, 2.75, 21.099], [8.965, 6.566, 24.929], [3.764, 6.943, 20.78], [0.236, 1.688, 20.906], [5.38, 0.21, 21.247], [2.026, 2.743, 21.125], [1.953, 7.988, 21.152], [1.97, 3.759, 24.97], [7.22, 1.354, 22.958], [5.274, 9.623, 19.355], [3.724, 6.609, 22.964], [0.208, 1.357, 22.963], [10.187, 5.765, 19.037], [5.469, 5.198, 23.446], [0.214, 9.329, 23.164], [7.219, 6.607, 22.967], [7.196, 0.076, 19.482], [3.714, 9.328, 23.157], [8.964, 3.758, 24.978], [8.89, 4.097, 19.704], [2.087, 4.138, 19.587], [3.717, 7.86, 24.55], [1.942, 9.483, 19.734], [0.216, 7.862, 24.557], [8.966, 5.199, 23.454], [1.982, 0.204, 21.357], [5.467, 1.315, 24.91], [7.216, 7.859, 24.554], [3.715, 1.354, 22.958], [9.008, 0.221, 21.299], [7.218, 9.326, 23.159], [5.467, 6.564, 24.923], [9.076, 9.609, 19.574], [0.214, 2.611, 24.548], [0.216, 3.232, 19.507], [5.467, 10.442, 23.441], [0.218, 6.609, 22.972], [8.964, 9.01, 24.982], [1.964, 10.446, 23.446], [5.463, 3.757, 24.97], [7.265, 6.925, 20.902], [9.08, 10.404, 17.498], [3.602, 8.323, 19.279], [8.935, 5.467, 21.269], [1.964, 1.319, 24.914], [8.964, 10.446, 23.447], [7.156, 1.564, 20.856], [1.969, 5.199, 23.448], [5.566, 2.048, 15.492], [8.962, 1.316, 24.921], [1.769, 5.458, 21.142], [5.587, 5.497, 21.248], [4.842, 0.299, 15.804], [9.084, 2.12, 15.712], [7.172, 3.063, 19.382], [5.516, 4.231, 17.487], [5.149, 5.289, 14.605], [10.262, 9.049, 13.775], [7.659, 8.043, 18.901], [5.125, 3.852, 15.804], [7.353, 6.84, 17.928], [5.259, 9.805, 14.474], [2.956, 8.027, 16.142], [3.725, 3.005, 19.266], [3.595, 0.299, 19.333], [9.063, 8.253, 13.946], [6.089, 6.987, 17.217], [8.629, 6.527, 17.129], [10.417, 5.549, 17.143], [0.646, 7.045, 16.418], [9.054, 3.933, 17.537], [9.923, 4.583, 15.524], [1.101, 8.367, 14.398], [7.426, 3.988, 15.513], [0.246, 9.271, 12.309], [8.759, 3.599, 16.013], [7.253, 5.698, 19.128], [3.137, 0.479, 15.799], [5.424, 10.049, 17.376], [1.55, 8.298, 15.909], [10.197, 0.585, 16.316], [1.404, 4.709, 17.57]]}, "structure_after_r2SCAN": {"cell_angstrom": [10.5, 10.5, 30.0], "elements": "O Si O Si O O Si Si O Si O Si O O O O Si O O O O Si Si O O O Si O O O O O Si O O O O Si O O O O Si O O Si Si Si O O O Si O O Si O O O O O O Si Si O O O O O Si Si Si Si O O O O O Hf O Hf O Hf O O O O Hf O O O Hf O O O Hf Hf O O O O O Hf O O O Hf O O O O O Hf Hf Hf Hf Hf Hf O O Hf O O O O Hf Hf O Hf O O Hf O Hf O O O O Hf Hf Hf O O O O W O O O O P O W P O O O O O O O W O O O O O O P O O O P W O", "tags": "110001111000001110101000011001101010100010010100000011001001111111111100121211121111221212211211111221221222122112122122212212122222111122121211111111111111111111111111111111", "positions_angstrom": [[2.748, 9.828, 12.52], [7.195, 2.341, 10.977], [5.775, 4.204, 5.279], [0.482, 7.724, 5.922], [7.397, 4.171, 7.289], [3.012, 3.965, 9.755], [5.592, 10.506, 10.499], [3.954, 8.734, 12.118], [7.138, 3.628, 11.951], [7.151, 4.893, 5.842], [1.87, 5.605, 8.158], [2.647, 4.184, 8.168], [4.549, 8.046, 6.18], [10.038, 4.964, 7.154], [7.112, 2.695, 9.392], [7.123, 5.436, 10.181], [6.051, 6.504, 9.632], [0.224, 9.252, 5.378], [7.095, 7.832, 9.649], [6.677, 8.81, 7.293], [5.911, 1.401, 11.26], [1.114, 0.074, 5.831], [10.056, 5.0, 5.523], [2.691, 8.866, 8.084], [0.391, 0.531, 7.199], [1.642, 5.529, 11.272], [3.259, 5.165, 10.857], [0.072, 7.45, 7.498], [1.223, 1.496, 5.05], [10.166, 5.907, 9.638], [10.005, 10.456, 14.436], [8.544, 4.627, 5.018], [2.987, 9.399, 9.561], [0.797, 4.043, 5.042], [0.747, 1.234, 11.81], [3.434, 2.932, 5.334], [6.862, 10.3, 9.499], [5.918, 7.465, 6.811], [4.088, 4.281, 7.433], [10.306, 6.548, 5.04], [4.199, 7.378, 12.975], [8.363, 1.619, 7.384], [0.286, 5.98, 8.178], [0.015, 3.487, 10.741], [2.669, 10.062, 5.884], [7.566, 5.172, 11.72], [9.507, 0.617, 8.006], [7.537, 9.067, 8.639], [5.611, 6.534, 8.104], [2.092, 7.518, 5.87], [8.942, 9.605, 8.111], [4.738, 3.371, 6.236], [8.616, 1.679, 11.433], [10.021, 1.253, 9.397], [7.131, 2.637, 7.774], [1.788, 3.089, 7.296], [9.201, 5.396, 11.923], [5.706, 2.26, 7.007], [6.842, 6.506, 5.874], [6.498, 6.018, 12.633], [4.213, 10.488, 9.603], [10.11, 1.922, 10.85], [4.92, 5.918, 13.077], [4.562, 6.093, 10.286], [3.964, 4.825, 12.29], [3.349, 8.252, 10.647], [5.367, 9.415, 11.681], [1.598, 10.008, 10.137], [1.381, 10.245, 11.721], [0.051, 5.091, 10.986], [1.808, 2.898, 5.658], [3.081, 8.616, 6.518], [0.448, 9.434, 16.707], [1.213, 8.984, 24.851], [8.175, 2.669, 21.048], [4.713, 8.982, 24.847], [4.878, 8.0, 20.607], [-0.556, 6.902, 20.698], [8.198, 8.038, 20.956], [2.964, 2.585, 24.413], [-0.456, 0.285, 19.36], [2.976, 1.575, 20.732], [2.894, 3.726, 15.505], [2.98, 5.472, 19.313], [2.966, 4.054, 23.022], [6.465, 4.053, 23.031], [4.644, 4.13, 19.462], [1.222, 6.541, 24.796], [-0.485, 8.289, 19.184], [-0.537, 4.057, 23.035], [6.463, 2.58, 24.418], [0.322, 1.547, 17.083], [4.684, 2.714, 20.972], [8.213, 6.54, 24.803], [3.031, 6.913, 20.657], [-0.503, 1.659, 20.794], [4.643, 0.176, 21.113], [1.29, 2.718, 21.016], [1.214, 7.961, 21.018], [1.217, 3.733, 24.843], [6.467, 1.328, 22.832], [4.536, 9.591, 19.225], [2.972, 6.583, 22.837], [-0.544, 1.331, 22.837], [9.512, 5.718, 18.93], [4.716, 5.172, 23.319], [-0.539, 9.303, 23.038], [6.466, 6.581, 22.841], [6.469, 0.058, 19.328], [2.962, 9.302, 23.031], [8.211, 3.732, 24.851], [8.165, 4.058, 19.59], [1.342, 4.114, 19.488], [2.965, 7.834, 24.424], [1.204, 9.444, 19.592], [-0.537, 7.836, 24.431], [8.213, 5.173, 23.327], [1.253, 0.172, 21.225], [4.715, 1.289, 24.783], [6.464, 7.833, 24.427], [2.962, 1.328, 22.832], [8.242, 0.193, 21.175], [6.466, 9.3, 23.033], [4.715, 6.538, 24.797], [8.336, 9.578, 19.442], [-0.538, 2.585, 24.421], [-0.516, 3.19, 19.411], [4.714, 10.416, 23.314], [-0.535, 6.583, 22.846], [8.211, 8.984, 24.855], [1.212, 10.42, 23.32], [4.711, 3.731, 24.844], [6.531, 6.889, 20.774], [8.528, 10.317, 17.334], [2.881, 8.293, 19.177], [8.19, 5.437, 21.146], [1.212, 1.293, 24.788], [8.212, 10.42, 23.321], [6.423, 1.531, 20.726], [1.216, 5.173, 23.321], [4.904, 1.963, 15.375], [8.21, 1.29, 24.794], [1.036, 5.434, 21.04], [4.851, 5.467, 21.116], [4.233, 0.206, 15.624], [8.667, 2.047, 15.612], [6.444, 3.037, 19.272], [4.808, 4.132, 17.369], [4.904, 5.3, 14.587], [10.059, 9.046, 13.714], [6.932, 8.012, 18.747], [4.58, 3.809, 15.647], [6.655, 6.794, 17.788], [4.786, 9.714, 14.334], [2.415, 7.807, 16.364], [2.972, 2.975, 19.148], [2.863, 0.27, 19.191], [8.845, 8.256, 13.783], [5.419, 6.918, 17.033], [7.956, 6.472, 17.02], [9.742, 5.532, 17.029], [-0.008, 7.041, 16.351], [8.422, 3.852, 17.433], [9.274, 4.546, 15.414], [0.829, 8.364, 14.456], [6.84, 3.74, 15.42], [0.162, 9.279, 12.304], [8.2, 3.483, 15.918], [6.544, 5.666, 18.989], [2.529, 0.311, 15.491], [4.715, 10.004, 17.244], [1.072, 8.207, 16.004], [9.747, 0.526, 16.269], [0.721, 4.67, 17.448]]}, "run_times": ["melt and quench of 2 cells with the learned potential PET-MAD, 64 runs (174 atoms): 2,220 to 6,675 s each on 4 vCPUs (AMD EPYC, Intel Xeon).", "r²SCAN relaxation, 128 runs (174 atoms): 137 to 687 s each on 16 vCPUs (AMD EPYC, Intel Xeon).", "HSE06 single point, 4 runs (174 atoms): 412 to 804 s each on 16 vCPUs (AMD EPYC, Intel Xeon)."]}